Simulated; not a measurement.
{"material": "P4/mmm MnPt(110) on Fm-3m PaN(111)", "family": "joints between two conductors", "design": {"substrate": "PaN", "film": "MnPt", "fit": 1}, "method": "One abrupt interface between two stoichiometric slabs in vacuum, at 0 K, with the film strained to the substrate. Indices are on the axes of each space group's standard setting. Each crystal was relaxed beforehand in r²SCAN+rVV10 in VASP. The learned potential PET-MAD ranked its faces and endings, and with D3 chose the arrangement, and but for magnetic metals and some other magnets set the film's thinning and inner displacements and each slab's far face, which DFT holds as they are. r²SCAN+rVV10 in our DFT code (PAW, 480 eV, dipole correction) relaxed up to 6 Å on each side of the interface, and the same atoms of each slab alone, for up to three pairs of endings. The values are those of the pair with the highest work of separation less the cost of its two cuts, which is the potential's less what the bare slabs gain in DFT.", "check_against_measurements": {"summary": "The works were compared with published values for 30 pairs. The 6 pairs of solid elements, whose values rest on estimated surface energies, were 0.27 J/m² off (root mean square), but the 24 of a metal on a carbide, nitride or boride, mostly measured as liquid drops and then raised by 28% (the median by which the solid metals' calculated surface energies exceed their liquids' measured surface tensions), were 1.3 J/m² too high on average, and their differences hardly beat predicting none (1.15 against 1.26 J/m²). The work functions of 41 faces, nearly all of elements, were 0.31 eV off, and 0.11 eV too low on average. Works between other compounds, and the distance, are unchecked. About a fifth of the library was added after this comparison: most of its magnets, ordered alloys and semimetals, every crystal of over 24 atoms, and those with Pr, Nd or a noble gas.", "properties": {"work of separation": {"bar": "missed, with an error in a change of 1.18 J/m², against a bar of 0.45 and 1.44 for predicting no change", "least_change_taken_as_resolved": "1.45 J/m²"}, "contact potential": {"bar": "missed, with an error in a change of 0.41 eV, against a bar of 0.30 and 0.82 for predicting no change", "least_change_taken_as_resolved": "0.45 eV"}}}, "warnings": ["r²SCAN often makes a magnetic metal's moments too large, as it may MnPt's.", "Nothing tests how far the two crystals would react in time, or whether this interface could be grown. Other faces, endings or oxygen contents can give very different values."], "caution": "Some of these results are doubtful; see the notes after them.", "substrate": {"formula": "PaN", "space_group": "Fm-3m", "lattice_lengths_A": [4.935, 4.935, 4.935], "face": "(111)", "cells_in_the_ending": 1, "outer_planes_before_relaxing": "Pa, N at 1.4 Å, Pa at 2.8 Å", "on_the_relaxed_bare_face": "each element's outermost atom lies at a depth of 0.0 Å for Pa and 1.3 Å for N", "bare_work_function_eV": 3.26}, "film": {"formula": "MnPt", "space_group": "P4/mmm", "lattice_lengths_A": [2.826, 2.826, 3.649], "face": "(110)", "cells_in_the_ending": 1, "outer_planes_before_relaxing": "MnPt, MnPt at 2.0 Å", "on_the_relaxed_bare_face": "each element's outermost atom lies at a depth of 0.0 Å for Mn and 0.2 Å for Pt", "note": "The lattice lengths are the unstrained crystal's, and the bare levels the strained film's.", "bare_work_function_eV": 4.6}, "fit": "3 cells of MnPt(110) on 4 of PaN(111), with [001] along [10-1], in 42.2 Å² and 76 atoms; the film is strained by +0.9% and −4.4% in the plane and +1.9% along its normal", "values": {"work_of_separation_J_per_m2": 3.82, "shortest_distance_across_A": 2.75, "contact_potential_eV": 1.35}, "standard_errors": {}, "definitions": {"work_of_separation_J_per_m2": "The energy to part the interface into two relaxed slabs, with the film still strained.", "shortest_distance_across_A": "The shortest distance between an atom of the substrate and one of the film.", "contact_potential_eV": "The film's work function less the substrate's, on the bare faces that join."}, "search": ["the learned potential PET-MAD, with D3's dispersion, relaxed 32 placings of 2 pairs of endings, and has a work of separation of 4.47 J/m² for this one", "PaN ends, before relaxing and in one cell of its face, in Pa, N at 1.4 Å, Pa at 2.8 Å", "MnPt ends, before relaxing and in one cell of its face, in MnPt, MnPt at 2.0 Å", "MnPt's (110) is (100) on the fcc-like axes that are often used for it", "the potential has no spin, and was given V in place of Mn", "in the search, magnetic MnPt kept its bulk's structure throughout"], "other_endings": [], "bonding": "shortest distance across 2.75 Å (Pt–Pa, the film's atom first); contacts within 1.17 times their covalent radii and 0.7 Å of both atoms' shortest: Pt–Pa 14.2 per nm² at 2.75–3.27 Å, Mn–Pa 11.9 per nm² at 2.79–3.26 Å", "magnetism": ["bulk MnPt is antiferromagnetic, with 4.0 µB on Mn, which came lowest from 6 collinear starts in VASP's r²SCAN before it was relaxed, by 72 meV for each magnetic atom; longer and non-collinear orders weren't tried, and the real crystal's may differ", "in our DFT code's spheres, which differ from VASP's, its magnetic atoms nearest the interface have 3.8 to 3.9 µB on Mn, against 4.2 µB on Mn at the bare face; inside the slab they have 4.0 µB on Mn", "MnPt's cells are counted as magnetic ones, and its slab's moments needn't cancel", "with spins started as in the bulk, the joined cell has −1.6 µB, and its parts −0.1"], "moments_of_the_structures_atoms_bohr_magnetons": [-0.0, 0.01, -0.01, 0.03, 0.0, 0.0, -0.0, 0.01, -0.0, -0.14, -0.0, -0.06, 0.01, -0.02, 0.0, 0.01, -0.0, -0.0, -0.0, -0.14, -0.0, 0.04, -0.0, -0.02, -0.0, 0.01, -0.0, -0.01, 0.0, -0.19, -0.0, 0.1, -0.01, 0.03, -0.0, -0.0, -0.0, 0.01, 0.01, -0.27, -0.05, -4.19, 4.01, 0.0, -0.01, -4.0, 4.0, 0.02, 0.03, -3.93, 3.92, 0.08, -0.05, -4.19, 4.01, 0.0, 0.0, -4.0, 3.96, 0.02, 0.05, -3.94, 3.8, 0.08, -0.05, -4.19, 4.01, 0.0, -0.01, -4.01, 3.99, 0.02, 0.02, -4.0, 3.92, 0.07], "structure": {"cell_A": [[3.49, 0.0, 0.0], [0.0, 12.089, 0.0], [0.0, 0.0, 38.4]], "symbols": "N Pa N Pa N Pa N Pa N Pa N Pa N Pa N Pa N Pa N Pa N Pa N Pa N Pa N Pa N Pa N Pa N Pa N Pa N Pa N Pa Pt Mn Mn Pt Pt Mn Mn Pt Pt Mn Mn Pt Pt Mn Mn Pt Pt Mn Mn Pt Pt Mn Mn Pt Pt Mn Mn Pt Pt Mn Mn Pt Pt Mn Mn Pt", "substrate_atoms": 40, "positions_from_the_learned_potential_A": [[0.0, 12.08, 6.71], [0.0, 2.0, 7.58], [1.74, 1.0, 9.22], [0.01, 12.08, 10.55], [0.0, 2.01, 12.0], [1.74, 1.01, 13.43], [3.48, 12.07, 14.84], [3.46, 2.01, 16.25], [1.71, 1.02, 17.6], [3.42, 0.06, 19.06], [1.75, 3.01, 6.71], [1.75, 5.02, 7.58], [3.49, 4.02, 9.22], [1.76, 3.02, 10.55], [1.74, 5.04, 12.0], [0.0, 4.03, 13.43], [1.72, 3.05, 14.84], [1.72, 5.06, 16.29], [3.4, 3.99, 17.67], [1.61, 3.01, 19.09], [0.0, 6.03, 6.71], [0.0, 8.05, 7.58], [1.74, 7.05, 9.22], [0.01, 6.04, 10.55], [0.0, 8.06, 12.0], [1.74, 7.05, 13.43], [3.47, 6.07, 14.84], [0.05, 8.07, 16.33], [1.78, 7.11, 17.75], [0.0, 6.0, 19.06], [1.75, 9.05, 6.71], [1.75, 11.07, 7.58], [3.49, 10.07, 9.22], [1.76, 9.06, 10.55], [1.74, 11.08, 12.0], [0.0, 10.07, 13.43], [1.75, 9.05, 14.85], [1.75, 11.05, 16.3], [0.02, 10.06, 17.76], [1.92, 9.1, 19.28], [2.89, 1.02, 31.69], [1.14, 11.09, 31.69], [1.14, 1.02, 29.66], [2.89, 11.09, 29.66], [2.89, 1.02, 27.62], [1.14, 11.09, 27.62], [1.14, 1.02, 25.59], [2.89, 11.09, 25.59], [2.89, 1.02, 23.55], [1.14, 11.09, 23.55], [1.14, 1.02, 21.51], [2.89, 11.09, 21.51], [2.89, 9.07, 31.69], [1.14, 7.06, 31.69], [1.14, 9.07, 29.66], [2.89, 7.06, 29.66], [2.89, 9.07, 27.62], [1.14, 7.06, 27.62], [1.14, 9.07, 25.59], [2.89, 7.06, 25.59], [2.89, 9.07, 23.55], [1.14, 7.06, 23.55], [1.14, 9.07, 21.51], [2.89, 7.06, 21.51], [2.89, 5.04, 31.69], [1.14, 3.03, 31.69], [1.14, 5.04, 29.66], [2.89, 3.03, 29.66], [2.89, 5.04, 27.62], [1.14, 3.03, 27.62], [1.14, 5.04, 25.59], [2.89, 3.03, 25.59], [2.89, 5.04, 23.55], [1.14, 3.03, 23.55], [1.14, 5.04, 21.51], [2.89, 3.03, 21.51]], "relaxed_positions_A": [[0.0, 12.08, 6.71], [0.0, 2.0, 7.58], [1.74, 1.0, 9.22], [0.01, 12.08, 10.55], [0.0, 2.01, 12.0], [1.74, 1.01, 13.43], [3.49, 12.08, 14.86], [3.46, 2.01, 16.26], [1.71, 1.03, 17.67], [3.45, 0.05, 19.09], [1.75, 3.01, 6.71], [1.75, 5.02, 7.58], [3.49, 4.02, 9.22], [1.76, 3.02, 10.55], [1.74, 5.04, 12.0], [0.0, 4.03, 13.43], [1.73, 3.02, 14.85], [1.72, 5.04, 16.27], [3.43, 4.0, 17.68], [1.62, 3.03, 19.11], [0.0, 6.03, 6.71], [0.0, 8.05, 7.58], [1.74, 7.05, 9.22], [0.01, 6.04, 10.55], [0.0, 8.06, 12.0], [1.74, 7.05, 13.43], [3.48, 6.06, 14.86], [0.01, 8.06, 16.29], [1.75, 7.05, 17.72], [-0.04, 6.0, 19.07], [1.75, 9.05, 6.71], [1.75, 11.07, 7.58], [3.49, 10.07, 9.22], [1.76, 9.06, 10.55], [1.74, 11.08, 12.0], [0.0, 10.07, 13.43], [1.75, 9.07, 14.86], [1.74, 11.08, 16.28], [0.03, 10.09, 17.76], [1.86, 9.06, 19.12], [2.94, 1.01, 31.83], [1.19, 11.08, 31.83], [1.19, 1.01, 29.8], [2.94, 11.08, 29.8], [2.94, 1.01, 27.76], [1.19, 11.08, 27.76], [1.2, 1.01, 25.7], [2.93, 11.09, 25.72], [2.97, 1.0, 23.67], [1.17, 11.07, 23.62], [1.28, 0.98, 21.64], [2.86, 11.0, 21.52], [2.94, 9.07, 31.83], [1.19, 7.05, 31.83], [1.19, 9.07, 29.8], [2.94, 7.05, 29.8], [2.94, 9.07, 27.76], [1.19, 7.05, 27.76], [1.18, 9.06, 25.75], [2.93, 7.03, 25.72], [2.89, 9.06, 23.77], [1.17, 7.04, 23.63], [1.1, 9.06, 21.79], [2.88, 7.11, 21.54], [2.94, 5.04, 31.83], [1.19, 3.02, 31.83], [1.19, 5.04, 29.8], [2.94, 3.02, 29.8], [2.94, 5.04, 27.76], [1.19, 3.02, 27.76], [1.2, 5.02, 25.7], [2.96, 3.02, 25.7], [2.97, 5.02, 23.66], [1.24, 3.01, 23.63], [1.28, 5.05, 21.62], [3.09, 3.01, 21.48]], "largest_force_eV_per_A": 0.168}, "notes_on_the_results": {"warnings": ["Relaxation hadn't settled in the joined cell (0.17 eV/Å)."]}, "run_times": ["structure search with the learned potential PET-MAD and D3 (76 atoms): 123 s on 16 vCPUs (AMD EPYC).", "r²SCAN+rVV10 relaxation of a slab in our DFT code, 4 runs (40 to 76 atoms): 612 to 10,417 s each on 16 vCPUs (Intel Xeon).", "r²SCAN+rVV10 single point of a slab in our DFT code (76 atoms): 3,399 s on 60 vCPUs (Intel Xeon).", "r²SCAN+rVV10 single point of a slab in our DFT code (40 atoms): 388 s on 16 vCPUs (Intel Xeon).", "r²SCAN+rVV10 relaxation of a slab in our DFT code (36 atoms): 132 s on 16 vCPUs (Intel Xeon).", "r²SCAN+rVV10 single point of a slab in our DFT code (36 atoms): 117 s on 16 vCPUs (Intel Xeon)."]}